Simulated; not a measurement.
{"film": "amorphous InGaZnO₄ (cooled at 270 K/ps)", "defect": "one added Cl", "series": "Added Cl atoms in amorphous InGaZnO₄ (cooled at 270 K/ps), from site to site", "method": "Plane-wave PAW DFT in our DFT code, at the one k-point (¼, ¼, ¼) and at the film's own fixed lattice. r²SCAN found the structures, with the middle of a smooth cutoff at 330 eV in the searches and then at 540 eV. HSE06, DD-PBE0 and HISS are single points at those structures, at 510 eV. DD-PBE0 has 1/ε∞ = 0.279 of exact exchange, by the film's calculated ε∞, and HISS is a double range-separated hybrid. An even number of electrons was relaxed without spin, and then tested for a lower magnetic state in r²SCAN, but not in the hybrids. \"HSE06, relaxed\" is no single point, but has each structure converged again in HSE06. At each charge DFT relaxed starting structures about the site. Where a first round of those gave a form of the wanted sort, with an even number of electrons, a learned potential proposed more. The lowest form of that sort was taken, which needn't be the lowest in the cell. Where hops were searched, it then settled, step by step, into any lower minimum that it reaches with its charge kept, either over less than 0.2 eV or, if that minimum is no hop away, by a way no higher than its lowest hop. The film wasn't annealed about it. Only the ion Cl⁻ was searched, between the film's atoms or in the place of an O that it pushes out. The first starts lay within about 3.5 Å of the chosen O, and were followed wherever they relaxed to. A formation energy has the Fermi level at the same method's conduction edge, counts Cl from ½Cl₂ at rest, and has Kumagai and Oba's correction for a charge's images. The edges are from a 2×2×2 mesh through Γ. Electrons that spread over more than a quarter of the atoms are the band's, and give no value. Atoms' charges and spins, lengths and harmonic wavenumbers are r²SCAN's, the last with all but the defect's own atoms held. A free energy adds the ideal gases, those atoms' modes and an O₂'s spin states, less the chosen O's three modes for each O of the film that those atoms include or replace, and no other change in the film's vibrations or edges. To see whether the glass itself had relaxed, each of r²SCAN's forms was undone and relaxed, which can miss a gain. A form one hop away wasn't, and may include one. It's the end of a hop that was recorded, and others may end lower. In, Ga and Zn count as bonded to O, F or N within 2.65, 2.35 and 2.5 Å, and to Cl within 0.35 more. Two anions are bonded within 2.1 Å, or 2.3 with Cl. A metal's count of O leaves out an added O₂. Its bond to O is broken or made if it passes that length by 0.15 Å on both sides. Coordinates are in Å from the middle of the defect's anions, or from the O that has most of a lone hole, as are a form's distances to the chosen site and to other forms. The film's change leaves out any atom that is added or taken out, with its bonds.", "film's_making": "The film is modelled by 8 cubic, periodic and stoichiometric cells of 168 atoms, with no surface and no hydrogen of their own. A learned potential cooled each from a melt, at 270 K/ps from 1,900 to 700 K, at no pressure. r²SCAN relaxed the cells to zero pressure, though a cube keeps a shear stress of about 1 GPa, and aged them: it put a vacancy (neutral, and +2) or a proton at each O, or a hydride beside each metal atom, relaxed, undid that and relaxed again, and kept any form that was over 0.04 eV lower with no O–O or metal–metal bond. A wider search can still find lower ones. A sputtered or ALD film isn't made so, and its structure may differ.", "known_errors": "At 30 sites of ten such defects in three compositions, r²SCAN's search was repeated with up to twice the starts and other random shakes. Of their 55 forms, 51 kept their energy within 0.05 eV. The other four differed by 0.3 to 0.5 eV (20 to 35% of r²SCAN's mean gap), two each way, so a search can miss a lower form. In cells four times as large, relaxed again in r²SCAN at the lower cutoff and with no new search, 55 formation energies moved by 0.13 eV, and 39 levels by 0.12 (root mean squares; both about 9% of that gap). Those of charged added O, of two holes and of two trapped electrons moved by up to 0.5. At the same structures, 16 r²SCAN levels differed in VASP by 0.04 eV, and 47 formation energies by 0.08 (root mean squares; 3 and 6% of that gap).", "lab_check": "No energy or level of this defect in an amorphous film was compared with a measurement, so those and their trends with composition are unchecked. In crystals, the enthalpies of making ZnCl₂, GaCl₃ and InCl₃ from their metals' oxides and Cl₂, with O₂ given off, were compared with measured ones, at 298 K and with r²SCAN's harmonic modes. HSE06's were 0.06 eV off for each Cl (a root mean square; 25% of these small enthalpies), within our bar of 0.2 eV, r²SCAN's 28%, DD-PBE0's 24% and HISS's 9%. HSE06's changes between metals were off by 12% of the measured changes, within our bar of 50%. None has dispersion, which would lower these open crystals, so errors may cancel there. HSE06's gap of amorphous InGaZnO₄ is 21% under measured ones, and DD-PBE0's and HISS's are 8 to 9% over.", "cell": {"atoms": "In24 Ga24 Zn24 O96", "side_Å": 12.91, "film's_density_g/cm³": 5.75}, "site": "cell 5, site 122, an O that was chosen at random, apart from its cell's others", "cell's_gap_eV": {"r²SCAN": 0.95, "HSE06": 2.08, "DD-PBE0": 3.06, "HISS": 2.93, "HSE06, relaxed": 2.19}, "calculated_static_permittivity_in_the_correction": 12.3, "charges": [{"charge": "−1", "starting_structures": "45", "it_is": "a chloride ion", "its_anions": [{"atom": "Cl", "its_metals_(and_how_many_O_each_has)": "Zn at 2.39 Å (3 O), In at 2.53 Å (5 O), Ga at 2.57 Å (4 O)", "Bader_charge_e": -0.65}], "from_the_chosen_site_Å": 3.75, "film's_change": {"furthest_move": "O by 1.10 Å", "move_over_0.5_Å": "2 O and 1 Zn", "bonds_broken": "1 In–O, 1 Ga–O and 3 Zn–O", "bonds_made": "3 Zn–O"}, "atoms_within_3.5_Å_xyz": "Cl 0.00 0.00 0.00; Zn -2.32 -0.60 -0.06; In 0.43 0.99 2.29; Ga -0.25 -0.15 -2.55; O -1.72 -1.06 -1.84; O 1.58 0.41 -2.42; Zn 1.43 -2.64 0.26; O 2.54 1.22 1.08; O 0.49 -0.93 2.89; O 0.89 3.10 -0.62; O -1.82 2.73 -0.10; O 2.90 -1.55 -0.30; O -1.65 1.00 2.69; O -0.11 -3.17 1.03; Zn -0.94 -2.09 2.45; O -2.47 -1.92 1.29; O -0.89 1.54 -2.94", "its_own_atoms'_wavenumbers_cm⁻¹": [288, 213, 114], "formation_energy_eV": {"r²SCAN": -1.19, "HSE06": -1.07, "DD-PBE0": -1.56, "HISS": -1.79, "HSE06, relaxed": -1.13}, "of_which_the_images'_correction_in_r²SCAN_eV": 0.12, "to_add_for_a_free_energy_eV": {"against": "1 bar of Cl₂", "100 °C": 0.34}}], "notes": ["At charge −1, the film doesn't go back once the defect is undone, but in r²SCAN stays 0.12 eV over where it began."], "note_on_the_runs": "A run of rough relaxations has up to four, with the time of all and the steps of the longest.", "run_times": ["rough r²SCAN relaxations of a search, in our DFT code, 13 runs (168 to 169 atoms): 125 to 1,695 s each on 4 vCPUs (AMD EPYC, Intel Xeon).", "relaxations with a learned potential, and not DFT (169 atoms): 6 s on one shared H100.", "r²SCAN relaxation and single point, in our DFT code, 3 runs (168 to 169 atoms): 245 to 765 s each on 8 vCPUs (AMD EPYC, Intel Xeon).", "single points in HSE06, DD-PBE0, HISS, with the search for lower states, in our DFT code (169 atoms): 59 s on one H100.", "HSE06 relaxation and single point, in our DFT code (169 atoms): 24 s on one H100.", "r²SCAN force constants by finite differences, in our DFT code, 2 runs (168 to 169 atoms): 159 to 709 s each on 8 vCPUs (AMD EPYC, Intel Xeon).", "the molecule Cl₂ in each method, with its modes, in our DFT code (2 atoms): 148 s on 8 vCPUs (AMD EPYC).", "rough r²SCAN relaxations of a search, in our DFT code (168 atoms): 64 s on 8 vCPUs (AMD EPYC).", "single points in HSE06, DD-PBE0, HISS, with the search for lower states, in our DFT code (168 atoms): 44 s on one H200.", "HSE06 relaxation and single point, in our DFT code (168 atoms): 24 s on one H200.", "single points in r²SCAN, HSE06, DD-PBE0, HISS, with the search for lower states, in our DFT code (168 atoms): 119 s on one H200.", "single points in HSE06, with the search for lower states, in our DFT code (168 atoms): 36 s on one H200."]}